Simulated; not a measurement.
{"formula": "YbIn2P2", "space_group": "R-3m", "property": "optical response and colour of a metal", "method": {"name": "r²SCAN", "program": "dft", "known_error": "In our tests on 21 metals, its reflectance near 633 nm missed the measured one by 4 percentage points in the median, but by 19 to 28 in copper, TiN and AuAl₂, and in an earlier test by 38 in VN."}, "notes": ["The spectrum is that of independent particles, without local fields or spin–orbit coupling. The free electrons' damping isn't calculated, but taken as 0.1 eV. The transitions between bands are smeared by 0.1 eV, and their lifetimes, which would smooth peaks and dips, are left out.", "A reflectance is a flat surface's at normal incidence, and the colour is that of its mirror reflection in daylight. They and ε are means over polarisations. The film is free-standing and has that mean ε, and the sunlight is AM1.5G. The sphere is far smaller than the wavelength, and a value for a range is a mean over photon energy.", "Correlation, which makes the electrons of a narrow f band heavier, is left out, so the real plasma energies are probably lower. r²SCAN misplaces the f levels of Yb, so the transitions from or to them are unreliable.", "The remaining notes are on the crystal's structure and ground state.", "r²SCAN binds trivalent Yb too weakly, by about 0.6 eV for each Yb atom beyond its usual error, and divalent YbCl₂ by 0.4, in our tests against measurement."], "caution": "Some of these results are doubtful; see the notes after them.", "structure": {"cell": {"a": 4.044, "c": 25.73}, "sites": [["Yb", "3a", 0, 0, 0], ["In", "6c", 0, 0, 0.4457], ["P", "6c", 0, 0, 0.2674]], "relaxed_in": "r²SCAN", "starting_structure": "a calculated one from the Alexandria database"}, "values": {"unscreened_plasma_energy_of_free_electrons_eV": null, "polarisation_of_plasmon_and_onset": "none, as they are those of the mean ε", "lowest_plasmon_eV": null, "interband_onset_eV": null, "reflectance_percent": {"450 nm": 41, "550 nm": 34, "633 nm": 31, "650 nm": 31}, "permittivity_at_633_nm": {"ε1": 12, "ε2": 3.7}, "interband_ε2": {"0.5 eV": 7.4, "0.75 eV": 8.2, "1 eV": 9.6, "1.25 eV": 9.5, "1.5 eV": 4.7, "2 eV": 3.7, "3 eV": 11, "5 eV": 12}, "colour_CIELAB": {"L*": 65, "a*": 0, "b*": -7, "C*": 7}, "sunlight_absorbed_by_an_opaque_piece_percent": 65, "daylight_through_a_10_nm_film_percent": 49, "width_of_hyperbolic_range_eV": 0.0, "absorption_of_a_small_sphere_in_water_um2_per_um3": {"400 to 700 nm": 4.2, "700 to 1350 nm": 4.3}, "mean_interband_ε2_from_800_to_2500_nm": 8.4}, "ground_state": {"method": "r²SCAN", "program": "dft", "energy_above_hull_meV_per_atom": 0, "magnetic_order": "none"}, "notes_on_the_results": {"notes": ["In this method it is a semimetal, whose few free carriers depend on how the Fermi level is smeared. Their plasma energy comes out about 0.8 eV (0.7 across c and 1.0 along c), which is too rough to count as a value, and the plasmon gets none either.", "Up to 8 eV, the mean ε₂ of the transitions between bands has local peaks of 11 at 1.1 eV and 21 at 4.2 eV. It is already over 1 at 0.3 eV, the lowest energy that is looked at, so no onset is given.", "At 633 nm, depending on the polarisation, it reflects 29% across c and 36% along c, a contrast of 7 points.", "Between 0.5 and 5 eV, a small sphere of it in water absorbs with its most prominent peak at 1.28 eV, where its cross-section for each volume is 6.4 μm² per μm³ and ε is 6.3 + 8.7i for the polarisation that absorbs most. By 5 eV that cross-section has risen further, to 43. The sphere's plasmon needs ε₁ near −3.5 and a small ε₂.", "From 3.31 eV to 3.52 eV, ε₁ is negative for one polarisation and positive for another. But to count as hyperbolic it has to be larger in size than ε₂ in both, and no such range is 0.05 eV wide. Within that stretch it comes nearest at 3.40 eV, where ε is 20 + 17i across c and −0.65 + 16i along c.", "The remaining notes are on the crystal's structure and ground state.", "r²SCAN puts ytterbium's filled 4f states too high, which often closes a gap. In that functional the crystal's electrons nearly fill whole bands, so the real one may well be a semiconductor.", "Spin–orbit coupling takes the ground state's density of states at the Fermi level from 0.06 to 0.81 per eV per atom. So large a change may come from a sharp peak, and is then unreliable."]}, "run_times": {"this_property": ["r²SCAN single point with independent-particle optics (5 atoms, 578 k-points, 289-point k-mesh for the optics, 71 bands, k·p interpolation between the k-points): 54 s on 4 vCPUs (Intel Xeon)."]}}